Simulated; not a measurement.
{"formula": "In3GaO6", "space_group": "R-3", "property": "point defect", "of": {"defect": "O vacancy", "site": ["O", "18f", 0.0241, 0.2036, 0.4026]}, "method": {"name": "r²SCAN supercell at one k-point, searched from several starting structures in PBEsol, corrected for its size, and set against HSE06's band edges", "program": "VASP 6.6.1, with our DFT code for the band edges and the permittivity, and pydefect 0.10.1 for the correction", "known_error": "Seven anion vacancies' levels were 0.6 eV from measured ones on average; formation energies were 0.5 eV off for Schottky and Frenkel pairs, nearly all in halides, and a like calculation of neutral oxygen vacancies was 0.8 eV off."}, "notes": ["The remaining notes are on the crystal's structure and ground state.", "The gap of an oxide of Zn, Cd, In or tetravalent Sn in r²SCAN is often half the real one."], "caution": "Some of these results are doubtful; see the notes after them.", "values": {"host_band_gap_eV": 3.0, "stable_charges": [2, 1, 0], "further_charges_may_be_stable": true, "transition_levels": [{"charges": "+2/+1", "above_valence_band_eV": 2.7, "below_conduction_band_eV": 0.29}, {"charges": "+1/0", "above_valence_band_eV": 2.76, "below_conduction_band_eV": 0.23}], "formation_energy_with_fermi_level_at_valence_band_top_eV": {"+2": -4.16, "+1": -1.46, "0": 1.3}, "formation_energy_with_fermi_level_in_mid_gap_eV": -1.16, "growth_for_these_energies": {"favours_the_defect": "most", "chemical_potentials_from_elements_at_0_K_eV": {"O": -3.07}, "in_equilibrium_with": ["the phases into which the crystal would decompose, in its place", "solid InGaO₃ from the Materials Project", "solid InO from Alexandria"]}, "opposite_growth": {"chemical_potentials_from_elements_at_0_K_eV": {"O": -1.1}, "in_equilibrium_with": ["the phases into which the crystal would decompose, in its place", "O₂ gas at 1000 K and 1 bar"], "adds_to_formation_energy_eV": 1.97}, "unpaired_electrons": {"+2": 0, "+1": 1, "0": 0}, "capture_of_a_carrier": {"charge_before": 1, "captures": "hole", "zero_phonon_line_eV": 2.7, "relaxation_energy_eV": 0.76, "mean_phonon_energy_meV": 42, "huang_rhys_factor": 18.2, "classical_barrier_to_nonradiative_capture_eV": 1.23, "emission_peak_if_radiative_eV": 1.94, "emission_width_at_300_K_eV": 0.51}}, "structure": {"cell": {"a": 8.94, "c": 10.578}, "sites": [["In", "18f", 0.0426, 0.2667, 0.2067], ["Ga", "3a", 0, 0, 0], ["Ga", "3b", 0, 0, 0.5], ["O", "18f", 0.0241, 0.2036, 0.4026], ["O", "18f", 0.0268, 0.185, 0.883]], "relaxed_in": "r²SCAN", "starting_structure": "a calculated one from the Alexandria database"}, "ground_state": {"method": "r²SCAN", "program": "our DFT code", "energy_above_hull_meV_per_atom": 20, "magnetic_order": "none"}, "notes_on_the_results": {"notes": ["Charges from +2 to 0 were calculated, in a supercell of 80 atoms whose images lie 10.6 Å apart. There, at one mean-value k-point, away from Γ, VASP relaxed eight defect structures with PBEsol, and then, with r²SCAN, the best at each charge that the defect held. A relaxation stops, often at its first step in the second functional, once it is predicted to gain under 4 meV more in the first or 8 meV in the second, and that gain is counted. One that runs out of steps may have up to 50 meV left. The size correction (after Kumagai and Oba) uses a static permittivity of 10.4 to 11.8 by axis. Of two sites it is on the one that is lowest at a charge of +2, by 0.11 eV in PBEsol. Its other charges were started only there, and on another site its levels may differ.", "Aligned by the mean electrostatic potential, HSE06's valence-band top lies 0.74 eV below r²SCAN's, and its conduction-band bottom 0.22 eV above r²SCAN's, whose gap is 2.03 eV with the supercell's settings. Unless it is said below, a deep level stays put while those edges move, so its depth changes by that edge's shift.", "At a charge of +2, its nearest Ga (at first 2.01 Å away) moves about 0.25 Å outwards, and its 3 nearest In (at first 2.13 to 2.25 Å away) move about 0.2 Å outwards. At a charge of +1, with one unpaired electron, its nearest Ga (at first 2.01 Å away) moves about 0.2 Å outwards, and its 3 nearest In (at first 2.13 to 2.25 Å away) move about 0.1 Å outwards. At a charge of 0, its nearest Ga (at first 2.01 Å away) moves about 0.15 Å outwards, and its 3 nearest In (at first 2.13 to 2.25 Å away) move by up to 0.1 Å outwards and 0.3 Å inwards.", "These energies put the crystal 20 meV per atom above its competing phases of other formulas, which is within the functional's error, so it is taken as level with them, which narrows the chemical potentials' range or fixes them.", "At a charge of +1 the defect can capture a hole from the valence-band top, which frees 2.70 eV. The atoms then move, by 3.2 amu^½ Å in mass-weighted distance, and give 0.76 eV to phonons, so the emission peaks at 1.94 eV. Of that relaxation, 0.30 eV is the correction for the cell's size, mostly for the ions' polarisation beyond it. The motion and its forces are only those within the cell. By the forces that set off that motion, the phonons' mean energy is 42 meV, and so the Huang–Rhys factor is 18. That makes the band 0.42 eV wide at half its height in the cold, and 0.51 eV at 300 K. The two states' parabolas cross 1.2 eV up, which is the classical barrier to capture without light. Any error in HSE06's gap passes into these energies. Stiff modes rule the phonons' mean energy, so the Huang–Rhys factor is a lower bound. The hole is taken from its band's edge, though by this method it first traps itself in this crystal, by 0.37 eV, which would lower the zero-phonon line by as much. In our tests in GaN, this method's emission peaks were 0.15 to 0.9 eV too low.", "No run was made at a negative charge, since the search stops where PBEsol shows no level of the defect's own for more electrons, so such a state isn't ruled out.", "O₂ is taken as no richer than at 1000 K and 1 bar, and all else is at 0 K. With the Fermi level less than 2.08 eV above the valence-band top its energy is below zero, so it would form until it had pushed the Fermi level back.", "The charge +1 is stable by only 0.03 eV, which is within this method's error, so it may not be stable at all. HSE06 often makes so wide a gap too narrow, by a few tenths of an eV or, in the widest, by over 2 eV, so levels may lie further from one edge or both than is given, and one just inside the true gap may be missed. The edges' error also passes into the formation energies of charged states, and of those with a shallow or localised carrier."]}, "run_times": {"this_property": ["Our DFT code, r²SCAN single point (20 atoms, 54 k-points): 14 s on 4 vCPUs (Intel Xeon).", "Our DFT code, HSE06 single point with band energies (20 atoms, 54 k-points, bands at 2 k-points): 84 s on 16 vCPUs (AMD EPYC).", "Our DFT code, r²SCAN single point with band energies (20 atoms, 81 k-points, bands at 4 k-points): 14 s on 4 vCPUs (AMD EPYC).", "Our DFT code, r²SCAN DFPT Γ-point phonons, permittivity and Born charges with their ground state (20 atoms, 54 k-points, further k-points of its own for the field's response): 79 s on 16 vCPUs (AMD EPYC).", "pydefect, finite-size charge corrections, 9 runs: 2 to 3 s each on 4 vCPUs (AMD EPYC), summing to 21 s.", "Its runs, timed or not, include those on the perfect crystal, and any on an element, but not those behind its hull of competing phases."]}}